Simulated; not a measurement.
{"formula": "Y3ScGe2C", "space_group": "Immm", "property": "orbital make-up of the electronic states", "method": {"name": "r²SCAN, with Löwdin's projections of the states", "program": "our DFT code", "known_error": "In our tests on 61 crystals, our DFT code and VASP agreed within 0.05 eV on a centre and 1 point on a share nine times in ten, but another choice of orbitals often changes a share by 10 to 60% of itself, and typically moves a centre by 0.1 eV, or by 0.3 for an early metal's d and 0.7 for a metal's p."}, "notes": ["Our DFT code projects the states on free atoms' orbitals, made orthogonal by Löwdin's method, and our own script averages over energy, so counts and shares are approximate.", "A shell's centre is the mean energy of the middle 80% of its filled states, over all its element's atoms, and its marks are the means around their 10% and 90% points. Its count includes its share of the bonds, so a formally empty shell has one too.", "Energies are from the Fermi level, and states are counted down to −17 eV. A shell may have gaps between its marks, so its centre is a mean and needn't be a level. Weight in a distant band can pull a mark far out, and the centre too.", "Densities of states are of both spins, and are converged to about 5%, except beside narrow peaks and in dips. Those at the Fermi level are averaged over about 0.1 eV, so beside a steep edge they take in its tail.", "The rest of the states lies in shells that aren't named, such as most elements' outer s, or in no orbital, as between the atoms. Most metals' empty p shells aren't projected on, so their neighbours' counts and shares take in part of that weight.", "The d shells of Y and Sc are wide enough to take in part of the neighbours' states, so their weight in the filled states and at the Fermi level can be too high."], "structure": {"cell": {"a": 4.434, "b": 4.639, "c": 15.172}, "sites": [["Y", "2a", 0, 0, 0], ["Y", "4j", 0.5, 0, 0.3334], ["Sc", "2c", 0.5, 0.5, 0], ["Ge", "4j", 0.5, 0, 0.1367], ["C", "2d", 0.5, 0, 0.5]], "relaxed_in": "r²SCAN", "starting_structure": "a calculated one from the Alexandria database"}, "values": {"filled_shells": {"Y 4d": {"electrons_per_atom": 1.9, "centre_eV": null, "lower_mark_eV": null, "upper_mark_eV": -1.1}, "Sc 3d": {"electrons_per_atom": 1.7, "centre_eV": -2.39, "lower_mark_eV": null, "upper_mark_eV": -1.1}, "Ge 4s": {"electrons_per_atom": 1.4, "centre_eV": -8.32, "lower_mark_eV": -8.7, "upper_mark_eV": -7.4}, "Ge 4p": {"electrons_per_atom": 3.4, "centre_eV": -2.06, "lower_mark_eV": -3.5, "upper_mark_eV": -1.2}, "C 2p": {"electrons_per_atom": 3.4, "centre_eV": -2.57, "lower_mark_eV": -3.9, "upper_mark_eV": -1.4}}, "states_at_the_fermi_level_per_eV_per_atom": 0.068, "mean_states_per_eV_per_atom_in_ranges_from_the_fermi_level": {"−1.5 to 0 eV": 0.34, "−0.3 to 0 eV": 0.046, "0 to 0.3 eV": 0.19, "0 to 1.5 eV": 0.61}, "shares_at_the_fermi_level_percent": {"Y 4d": 56, "Ge 4p": 17, "Sc 3d": 15, "C 2p": 5, "Ge 4s": 1, "the rest": 5}, "states_at_the_fermi_level_per_eV_per_atom_of_its_element": {"Y 4d": 0.09, "Sc 3d": 0.07, "Ge 4s": 0.002, "Ge 4p": 0.042, "C 2p": 0.026}}, "ground_state": {"method": "r²SCAN", "program": "our DFT code", "energy_above_hull_meV_per_atom": 33, "magnetic_order": "none"}, "notes_on_the_results": {"notes": ["Part of Y 4d lies far down, among the s bands, which pull its lower mark down to −7.9 eV, and can pull its centre too, which comes out at −2.69 eV, so neither is given as a value.", "Part of Sc 3d lies far down, among the s bands, which pull its lower mark down to −6.8 eV, so that isn't given as a value.", "Within 1.5 eV of the Fermi level the density of states, per eV and atom and averaged over about 0.1 eV, is highest (0.92) at +0.60 eV. It stays above half of that from +0.33 to +1.03 eV. Within 1.5 eV of the Fermi level it is lowest (0.040) at −0.10 eV."]}, "run_times": {"this_property": ["Our DFT code, r²SCAN single point with density of states (7 atoms, 8×8×8 k-mesh, 16×16×16 k-mesh for the density of states): 20 s on 16 vCPUs (AMD EPYC)."]}}